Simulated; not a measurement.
{"material": "amorphous Zr₉₄Sc₆ oxide", "nominal_atomic_percent": {"O": 66.33, "Sc": 2.02, "Zr": 31.65}, "how_its_cells_were_made": "The learned potential PET-MAD-S 1.6 cooled 6 melts of about 101 atoms (starting temperature 3600 to 4100 K) at 79 to 270 K/ps, with its pressure corrected to DFT's, to 45% of their starting temperature, and then to 300 K in a few ps. VASP, in r²SCAN+rVV10 without spin, then relaxed each glass's atoms and volume at 0 K. Springs kept the hot anions from pairing. So fast a quench leaves more disorder than a real glass has, and the composition may really crystallise or unmix.", "cell": "Number 2 of 6. One cell's values scatter about the glass's.", "atoms_in_the_cell": {"O": 67, "Sc": 2, "Zr": 32}, "structure": {"method": "A learned potential's quench, last relaxed in r²SCAN+rVV10 by our DFT code.", "cubic_cell_side_angstrom": 10.74, "positions_angstrom": {"O": [[2.45, 10.64, 7.14], [9.17, 10.09, 1.09], [4.34, 4.6, 7.27], [2.18, 2.91, 2.83], [8.66, 0.41, 4.33], [3.77, 5.04, 2.88], [2.2, 10.61, 9.95], [3.53, 8.43, 8.48], [9.56, 7.17, 1.3], [3.81, 8.58, 0.4], [9.28, 1.84, 2.13], [4.99, 0.96, 7.28], [7.2, 1.76, 0.83], [10.57, 1.17, 9.96], [3.32, 3.24, 0.23], [6.72, 4.09, 7.96], [3.99, 5.76, 0.39], [8.07, 1.16, 9.35], [6.47, 5.68, 10.52], [1.52, 6.42, 0.96], [3.52, 0.91, 1.48], [5.21, 0.15, 10.6], [8.17, 8.14, 7.12], [6.91, 2.36, 5.78], [6.62, 9.88, 1.85], [0.82, 8.08, 9.61], [2.97, 5.83, 8.85], [6.24, 10.0, 5.28], [6.28, 9.63, 8.79], [9.5, 8.89, 3.52], [7.33, 7.93, 4.25], [4.71, 3.29, 5.07], [9.53, 9.48, 9.21], [8.8, 4.15, 1.62], [1.4, 7.42, 6.94], [1.15, 10.26, 4.13], [8.95, 3.55, 4.18], [7.38, 6.43, 2.13], [5.4, 2.72, 9.5], [0.93, 0.72, 1.59], [5.0, 7.77, 2.68], [1.06, 5.1, 3.15], [6.52, 4.65, 3.8], [0.88, 8.95, 1.7], [4.0, 10.21, 3.66], [3.06, 1.62, 5.03], [10.31, 5.8, 7.16], [9.07, 2.78, 7.42], [9.94, 6.29, 4.21], [10.38, 9.35, 6.61], [0.16, 1.79, 4.05], [5.84, 1.62, 3.21], [8.93, 4.1, 9.84], [7.42, 8.29, 0.01], [0.11, 1.22, 6.63], [1.34, 7.65, 4.37], [2.16, 2.32, 8.7], [8.77, 6.56, 9.1], [1.31, 3.72, 5.75], [0.6, 3.37, 0.79], [5.47, 6.63, 8.29], [3.62, 8.49, 5.85], [5.88, 3.79, 1.52], [8.2, 0.36, 6.82], [2.81, 5.74, 5.42], [5.35, 6.56, 5.61], [7.88, 5.37, 6.1]], "Sc": [[6.7, 1.96, 7.9], [8.04, 5.92, 4.2]], "Zr": [[5.11, 2.13, 0.65], [7.29, 2.94, 2.8], [5.25, 1.17, 5.12], [1.92, 1.93, 6.82], [2.4, 4.66, 1.42], [5.2, 8.34, 4.6], [8.73, 4.7, 7.85], [10.16, 0.02, 2.91], [0.42, 7.2, 2.62], [3.93, 10.31, 8.64], [10.61, 3.35, 2.83], [0.78, 5.91, 5.49], [8.27, 9.39, 5.47], [0.33, 9.77, 0.01], [8.02, 8.4, 2.14], [8.4, 5.75, 0.34], [2.68, 7.3, 10.17], [2.98, 3.93, 4.47], [7.23, 10.37, 10.56], [5.97, 4.57, 6.01], [10.26, 7.77, 8.0], [5.43, 5.78, 1.89], [2.38, 0.85, 3.22], [9.1, 2.4, 0.14], [4.6, 9.76, 1.69], [1.84, 1.81, 10.65], [3.67, 6.71, 7.05], [6.99, 7.76, 8.78], [9.19, 1.99, 5.49], [1.66, 9.18, 5.77], [4.91, 4.77, 9.24], [9.67, 0.43, 8.12]]}}, "density": {"method": "The volume that VASP's r²SCAN+rVV10 gave after the learned potential's quench.", "known_error": "It was 4% from the measured density (root mean square) in 45 oxide glasses and dense films.", "g_per_cm3": 5.47}, "thermal_conductivity": {"method": "Calculated by the harmonic theory of Allen and Feldman, in r²SCAN+rVV10 without spin, by our plane-wave PAW DFT code. That relaxed the cell's atoms again at its volume, to 0.003 eV/Å, and found its force constants by perturbation theory, at 500 eV and Γ. They were interpolated to 4×4×4 wavevectors, with the long-ranged forces of the Born charges. A mode's diffusivity sums its couplings to the others by the heat flux, and we gave that sum's delta function a Gaussian's standard deviation of 1.1 meV, which is four spacings of the lower half of the modes. The modes have Bose–Einstein statistics, and the structure is frozen at every temperature. Anharmonicity, the long free paths of sound waves, any electrons' heat and a film's interfaces are left out.", "known_error": "It usually reads low, and it failed its check on films. For about 55 bulk oxide glasses at room temperature, it gave a median 0.8 of the measured value, and 0.65 to 1.1 for eight in ten. About a quarter of those were measured as diffusivities, which we multiplied by our own heat capacities. For 19 oxide and nitride films the median was 0.8 too, but that range was 0.5 to 1.6, and it predicted the changes between one laboratory's films no better than assuming none. In–Zn and In–Ga–Zn oxides read 0.45 to 0.75, and no oxide of Hf or Zr could be checked. Other temperatures are nearly unchecked, and the cold values can be much lower still, as Si₃N₄'s was at 100 K.", "at_300_k_w_per_m_k": 1.08, "along_x_y_and_z_at_300_k_w_per_m_k": [0.977, 1.12, 1.15], "by_temperature_w_per_m_k": {"100 K": 0.512, "150 K": 0.737, "200 K": 0.896, "250 K": 1.01, "300 K": 1.08, "400 K": 1.17, "500 K": 1.22, "600 K": 1.25}}, "dielectric_response": {"method": "Perturbation theory in r²SCAN+rVV10 by our DFT code, on a shifted 2×2×2 mesh, with the ions' part from the harmonic modes at Γ. One soft mode can dominate that part in a cell.", "known_error": "These weren't themselves checked against measurements. In 356 oxide cells both constants were a median 2% above those of a method in VASP, whose static constant erred by about 25% against measured oxides. That one was 1.6 to 1.8 times too high for five of nine films with much La or Zr, and only 0.4 to 0.6 of the four highest measured constants, those of Nb₂O₅, SrTa₂O₆, LaLuO₃ and a bismuth borate.", "electronic_dielectric_constant": 4.76, "static_dielectric_constant": 24.0, "mean_born_charges_e": {"O": -2.57, "Sc": 3.96, "Zr": 5.14}}, "notes_on_the_results": {"remarks": ["1 of the 6 melts showed Bragg peaks at first, and ended amorphous only when cooled again, faster."]}, "run_times": ["r²SCAN+rVV10 relaxation, perturbation theory with a field and Allen–Feldman sums in our DFT code (101 atoms): 535 s on 16 vCPUs (AMD EPYC)."]}